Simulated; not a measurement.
{"formula": "NaAuPo", "space_group": "Pnma", "property": "electric field gradients and quadrupole couplings", "method": {"name": "r²SCAN+rVV10", "program": "dft", "known_error": "These runs use's own PAW data, which differ from the ground state's."}, "notes": ["The gradients are for atoms at rest. Vzz is the tensor's principal value of largest size. A coupling is the size of eQVzz/h, for the isotope's tabulated quadrupole moment Q (Stone, IAEA, INDC(NDS)-0833, 2021).", "Spin–orbit coupling is left out, which can move the gradients at and beside Au and Po. In our tests it moved some heavy elements' by next to nothing, and Bi's in Bi₂Se₃ by over half.", "We haven't compared a gradient at Po with measurement, so the known error doesn't cover it.", "The remaining notes are on the crystal's structure and ground state.", "Nearly all the compounds of Po from which the hull is built are copies of like elements' compounds, so a missing competing phase is likelier than usual.", "The ground state's two gaps alone don't show whether spin–orbit coupling has inverted the bands.", "Without spin–orbit coupling, the gap in r²SCAN+rVV10 of a compound of Pb, Bi or Po can be far wider than the real one, as it is in PbTe and Bi₂Te₃.", "With spin–orbit coupling a gap in r²SCAN+rVV10 is usually too narrow, unless the bands are inverted, so it needn't be nearer the real one than the gap without."], "caution": "Some of these results are doubtful; see the notes after them.", "structure": {"cell": {"a": 11.466, "b": 5.872, "c": 5.282}, "sites": [["Na", "4c", 0.0985, 0.25, 0.4835], ["Au", "4a", 0, 0, 0], ["Po", "4c", 0.3414, 0.25, 0.7701]], "relaxed_in": "r²SCAN+rVV10", "starting_structure": "a guess, made by putting other elements into another crystal's structure, with its cell estimated from like compounds, by learned potentials and a fit to DFT's volumes"}, "values": {"sites": {"Na": {"Vzz_1e21_V_per_m2": 0.198, "asymmetry": 0.94, "isotope": "23Na", "quadrupole_coupling_size_MHz": 0.499, "highest_NQR_line_MHz": 0.284}, "Au": {"Vzz_1e21_V_per_m2": -35.1, "asymmetry": 0.46, "Vzz_axis": "towards a neighbouring Po", "isotope": "197Au", "quadrupole_coupling_size_MHz": 465, "highest_NQR_line_MHz": 240}, "Po": {"Vzz_1e21_V_per_m2": -80.4, "asymmetry": 0.87}}}, "ground_state": {"method": "r²SCAN+rVV10", "program": "dft", "energy_above_hull_meV_per_atom": 56, "magnetic_order": "none"}, "notes_on_the_results": {"notes": ["By Löwdin's projections in the DFT code, Au's d orbitals hold 9.80 electrons, and dxy + dx²−y² − (dxz + dyz)/2 − dz² is +0.13, with z along the axis of Vzz. These counts move charge from anions to cations, so they compare only between sites with like neighbours, and to about 0.03 electron. A positive imbalance makes Vzz more positive, but uneven p orbitals, which aren't counted, often outweigh it.", "The gradient at Au is less sure than the known error says. Those of linear gold(I) were 11 to 38% too small, and those of square-planar gold(III) up to 1.9 mm/s off, most of all where the measured one is near zero.", "Where the asymmetry is near 1, Vzz's sign and axis say little."]}, "run_times": {"this_property": ["r²SCAN+rVV10 single point with electric field gradients (12 atoms, 120 k-points): 18 s on 4 vCPUs (Intel Xeon).", "r²SCAN+rVV10 single point (12 atoms, 120 k-points): 63 s on 4 vCPUs (Intel Xeon).", "Together these used 5.4 vCPU-minutes."]}}